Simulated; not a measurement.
{"formula": "LaVOTe2", "space_group": "C2/m", "property": "band gap", "method": {"name": "HSE06, without phonons or spin–orbit coupling", "program": "dft", "known_error": "In our tests HSE06 left no gap in two magnets that are measured to have one of about 1 eV or more."}, "notes": ["The calculation keeps the crystal's symmetry, so it could miss a gap that needs orbitals or charges to order, or atoms to pair.", "The remaining notes are on the crystal's structure and ground state.", "r²SCAN can give a metal moments that are too large, or that the real one lacks, and can choose the wrong order."], "caution": "The crystal's structure or ground state is in some doubt; see the notes after the results.", "structure": {"cell": {"a": 12.17, "b": 4.11, "c": 9.229, "beta": 92.24}, "sites": [["La", "4i", 0.2178, 0, 0.3317], ["V", "2a", 0, 0, 0], ["V", "2d", 0, 0.5, 0.5], ["O", "4i", 0.3374, 0, 0.5503], ["Te", "4i", 0.0563, 0, 0.7029], ["Te", "4i", 0.357, 0, 0.9461]], "relaxed_in": "r²SCAN", "starting_structure": "a calculated one, made by putting other elements into a structure from the Materials Project or the Crystallography Open Database and relaxing it with the learned potential PET-OMat"}, "values": {"band_gap_eV": 0.0}, "ground_state": {"method": "r²SCAN", "program": "dft", "energy_above_hull_meV_per_atom": 58, "band_gap_eV": 0.0, "band_gap_with_spin_orbit_eV": 0.0, "magnetic_order": "ferromagnetic", "kind_of_order_is_decided_in_this_method": false}, "notes_on_the_results": {"notes": ["Neither spin has a gap at the Fermi level in HSE06.", "The remaining notes are on the crystal's structure and ground state.", "The magnetic order is undecided, since the lowest states are too close to rank with confidence."]}, "run_times": {"this_property": ["HSE06 single point with band energies (10 atoms, 96 k-points, bands at 8 k-points, spin-polarised): 1.9 min on 16 vCPUs (AMD EPYC).", "HSE06 single point with band energies (10 atoms, 96 k-points, bands at 8 k-points, spin-polarised): 72 s on 32 vCPUs (AMD EPYC).", "PBEsol+U single point, 2 runs (10 atoms, 12 k-points, spin-polarised): 7 to 9 s each on 4 vCPUs (AMD EPYC).", "PBEsol+U search for the lowest filling of the orbitals (10 atoms, 12 k-points, spin-polarised, light settings): 59 s on 4 vCPUs (AMD EPYC).", "Together these used 74 vCPU-minutes."]}}